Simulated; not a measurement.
{"formula": "V12Pt3As", "space_group": "Pmmm", "property": "electric field gradients and quadrupole couplings", "method": {"name": "r²SCAN", "program": "dft", "known_error": "In our tests on 74 crystals, none a known magnet or with a U, 83 quadrupole couplings lay typically 10% from the measured ones, but small ones can be far off, and in four salts with nearly degenerate d orbitals Fe's Mössbauer splittings were mostly 1.6 to 3 times too large."}, "notes": ["The gradients are for atoms at rest. Vzz is the tensor's principal value of largest size. A coupling is the size of eQVzz/h, for the isotope's tabulated quadrupole moment Q (Stone, IAEA, INDC(NDS)-0833, 2021). A site's number counts its element's sites in the structure's order.", "Spin–orbit coupling is left out, which can move the gradients at and beside Pt. In our tests it moved some heavy elements' by next to nothing, and Bi's in Bi₂Se₃ by over half.", "The gradients are those of the magnetic state, whose order, uneven filling of the orbitals or slight distortion can give a site a gradient or an asymmetry that the structure's symmetry forbids. Where it makes a site's atoms differ, the largest is given. An NQR line leaves out the hyperfine field of that order, which would split it."], "caution": "Some of these results are doubtful; see the notes after them.", "values": {"sites": {"V1": {"Vzz_1e21_V_per_m2": 0.28, "asymmetry": 0.63, "isotope": "51V", "quadrupole_coupling_size_MHz": 0.347, "highest_NQR_line_MHz": 0.071}, "V2": {"Vzz_1e21_V_per_m2": 3.37, "asymmetry": 0.51, "isotope": "51V", "quadrupole_coupling_size_MHz": 4.23, "highest_NQR_line_MHz": 0.883}, "V3": {"Vzz_1e21_V_per_m2": 1.0, "asymmetry": 0.67, "isotope": "51V", "quadrupole_coupling_size_MHz": 1.26, "highest_NQR_line_MHz": 0.257}, "V4": {"Vzz_1e21_V_per_m2": 3.09, "asymmetry": 0.33, "isotope": "51V", "quadrupole_coupling_size_MHz": 3.89, "highest_NQR_line_MHz": 0.824}, "V5": {"Vzz_1e21_V_per_m2": 2.38, "asymmetry": 0.26, "isotope": "51V", "quadrupole_coupling_size_MHz": 2.99, "highest_NQR_line_MHz": 0.636}, "Pt1": {"Vzz_1e21_V_per_m2": null}, "Pt2": {"Vzz_1e21_V_per_m2": null}, "As": {"Vzz_1e21_V_per_m2": 1.69, "asymmetry": 0.91, "Vzz_axis": "along a", "isotope": "75As", "quadrupole_coupling_size_MHz": 12.7, "highest_NQR_line_MHz": 7.16}}}, "structure": {"cell": {"a": 4.767, "b": 4.774, "c": 9.531}, "sites": [["V", "2i", 0.2511, 0, 0], ["V", "2j", 0.2508, 0, 0.5], ["V", "2r", 0, 0.5, 0.1219], ["V", "2r", 0, 0.5, 0.3721], ["V", "4v", 0.5, 0.249, 0.2554], ["Pt", "1f", 0.5, 0.5, 0], ["Pt", "2q", 0, 0, 0.2472], ["As", "1h", 0.5, 0.5, 0.5]], "relaxed_in": "r²SCAN", "starting_structure": "a guess, made by putting other elements into another crystal's structure, and relaxing or resizing it with learned potentials"}, "ground_state": {"method": "r²SCAN", "program": "dft", "energy_above_hull_meV_per_atom": 18, "magnetic_order": "antiferromagnetic", "kind_of_order_is_decided_in_this_method": false}, "notes_on_the_results": {"notes": ["In 10²¹ V/m², Vzz comes out as +3.21 (asymmetry 0.41) at Pt1 and −0.99 (asymmetry 0.07) at Pt2. That isn't given as a value, since it's what is left of large parts that cancel, on which our codes have disagreed.", "By Löwdin's projections, As's p orbital along the axis of Vzz holds 1.29 electrons, and the two across it 1.30 each on average. These counts move charge from anions to cations, so they compare only between sites with like neighbours, and to about 0.03 electron. In our tests an imbalance of under 0.2 electron followed the gradient poorly.", "At V1, V2, V3, V4 and V5, a coarser mesh of k-points may change the gradient by up to a quarter, or by 0.04 × 10²¹ V/m² where it is small.", "Where the asymmetry is near 1, Vzz's sign and axis say little.", "The remaining notes are on the crystal's structure and ground state.", "The magnetic order is undecided, since the lowest states are too close to rank with confidence. DFT often gives a metal weak moments that the real one lacks, so this one's may not be real.", "The moments vanish in a run with spin–orbit coupling, so the magnetic order that is given may exist only without it."]}, "run_times": {"this_property": ["r²SCAN single point with electric field gradients (16 atoms, 900 k-points, spin-polarised): 3.2 min on 32 vCPUs (AMD EPYC).", "r²SCAN single point with electric field gradients (16 atoms, 448 k-points, spin-polarised): 3.3 min on 16 vCPUs (AMD EPYC).", "r²SCAN single point (16 atoms, 448 k-points, spin-polarised): 4.8 min on 16 vCPUs (AMD EPYC).", "Together these used 3.9 vCPU-hours."]}}